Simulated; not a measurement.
{"material": "an amorphous solid of 66.8% SiO₂, 33.2% Li₂O by moles", "nominal_atomic_percent": {"Li": 22.13, "O": 55.6, "Si": 22.27}, "how_its_cells_were_made": "The learned potential PET-MAD-S 1.6 cooled 6 melts of about 100 atoms (starting temperature 3200 to 4200 K) at 89 to 120 K/ps, with its pressure corrected to DFT's, to 45% of their starting temperature, and then to 300 K in a few ps. VASP, in r²SCAN+rVV10 without spin, then relaxed each glass's atoms and volume at 0 K. Springs kept the hot anions from pairing. So fast a quench leaves more disorder than a real glass has, and the composition may really crystallise or unmix.", "cell": "Number 5 of 6. One cell's values scatter about the glass's.", "atoms_in_the_cell": {"Li": 22, "O": 55, "Si": 22}, "structure": {"method": "A learned potential's quench, last relaxed in r²SCAN+rVV10 by our DFT code.", "cubic_cell_side_angstrom": 10.633, "positions_angstrom": {"Li": [[8.45, 8.13, 9.9], [5.33, 9.12, 4.18], [7.45, 3.54, 1.43], [7.27, 6.29, 0.67], [6.61, 5.41, 3.37], [2.42, 10.24, 5.13], [5.46, 10.25, 7.02], [10.08, 10.43, 3.98], [9.7, 5.41, 9.69], [3.35, 5.13, 7.57], [7.77, 1.08, 5.81], [0.64, 8.67, 5.82], [9.12, 7.24, 4.91], [6.68, 7.7, 2.62], [0.94, 10.07, 0.91], [6.66, 9.82, 1.05], [8.2, 4.52, 5.22], [1.31, 3.34, 9.06], [3.51, 8.1, 6.99], [1.79, 1.21, 2.34], [1.81, 2.82, 6.53], [6.18, 3.52, 6.13]], "O": [[2.17, 7.68, 2.06], [3.16, 5.23, 1.47], [0.13, 3.98, 10.24], [7.24, 10.17, 6.73], [5.99, 5.9, 8.5], [1.53, 4.89, 6.24], [5.65, 3.41, 8.44], [1.47, 3.14, 1.76], [4.26, 1.71, 9.9], [3.84, 5.68, 5.59], [5.9, 1.14, 2.84], [8.35, 0.72, 4.13], [10.04, 0.5, 10.53], [5.04, 2.46, 4.91], [6.77, 9.42, 2.98], [9.24, 6.79, 0.34], [5.25, 8.42, 8.7], [2.55, 1.56, 5.42], [0.2, 6.16, 8.18], [4.48, 10.4, 5.29], [5.41, 7.51, 6.41], [4.61, 1.43, 7.24], [4.89, 9.94, 0.16], [10.33, 5.06, 2.05], [10.37, 3.66, 7.41], [2.07, 9.34, 6.75], [1.15, 9.33, 4.04], [0.64, 0.46, 8.24], [6.46, 5.26, 5.4], [8.96, 1.74, 8.47], [0.03, 0.44, 2.31], [7.99, 2.92, 6.31], [4.04, 7.4, 0.25], [6.64, 8.05, 0.29], [8.14, 4.31, 8.57], [2.77, 6.8, 8.04], [5.33, 7.07, 3.8], [3.95, 2.86, 2.51], [1.61, 6.48, 10.42], [9.61, 5.66, 5.77], [9.03, 9.7, 8.6], [9.46, 8.75, 6.05], [10.29, 7.52, 2.86], [3.04, 10.26, 9.01], [8.01, 0.5, 1.52], [7.71, 7.75, 7.83], [1.65, 6.9, 4.56], [9.45, 2.67, 1.45], [6.47, 3.69, 2.99], [1.01, 8.59, 9.05], [2.52, 0.35, 0.88], [8.0, 6.32, 2.58], [2.97, 3.32, 8.14], [6.73, 4.61, 0.09], [2.33, 4.45, 3.81]], "Si": [[2.77, 3.94, 2.35], [9.53, 1.04, 1.38], [7.29, 0.29, 3.06], [4.1, 1.28, 5.64], [5.19, 8.4, 10.34], [9.45, 6.44, 1.9], [6.15, 7.35, 7.85], [0.02, 5.2, 6.84], [6.61, 4.53, 9.16], [8.37, 9.15, 7.15], [3.61, 0.29, 10.39], [5.38, 2.6, 3.29], [9.8, 0.46, 8.94], [0.04, 3.75, 1.16], [2.75, 6.7, 0.9], [1.18, 7.91, 3.33], [8.81, 3.13, 7.65], [1.7, 9.83, 8.21], [5.32, 6.35, 5.21], [2.35, 5.52, 4.98], [1.46, 7.01, 8.88], [4.3, 2.47, 8.46]]}}, "density": {"method": "The volume that VASP's r²SCAN+rVV10 gave after the learned potential's quench.", "known_error": "It was 4% from the measured density (root mean square) in 45 oxide glasses and dense films.", "g_per_cm3": 2.28}, "thermal_conductivity": {"method": "Calculated by the harmonic theory of Allen and Feldman, in r²SCAN+rVV10 without spin, by our plane-wave PAW DFT code. That relaxed the cell's atoms again at its volume, to 0.003 eV/Å, and found its force constants by perturbation theory, at 500 eV and Γ. They were interpolated to 4×4×4 wavevectors, with the long-ranged forces of the Born charges. A mode's diffusivity sums its couplings to the others by the heat flux, and we gave that sum's delta function a Gaussian's standard deviation of 1.4 meV, which is four spacings of the lower half of the modes. The modes have Bose–Einstein statistics, and the structure is frozen at every temperature. Anharmonicity, the long free paths of sound waves, any electrons' heat and a film's interfaces are left out.", "known_error": "It usually reads low, and it failed its check on films. For about 55 bulk oxide glasses at room temperature, it gave a median 0.8 of the measured value, and 0.65 to 1.1 for eight in ten. About a quarter of those were measured as diffusivities, which we multiplied by our own heat capacities. For 19 oxide and nitride films the median was 0.8 too, but that range was 0.5 to 1.6, and it predicted the changes between one laboratory's films no better than assuming none. In–Zn and In–Ga–Zn oxides read 0.45 to 0.75, and no oxide of Hf or Zr could be checked. Other temperatures are nearly unchecked, and the cold values can be much lower still, as Si₃N₄'s was at 100 K.", "at_300_k_w_per_m_k": 1.07, "along_x_y_and_z_at_300_k_w_per_m_k": [1.09, 1.11, 1.02], "by_temperature_w_per_m_k": {"100 K": 0.511, "150 K": 0.729, "200 K": 0.884, "250 K": 0.994, "300 K": 1.07, "400 K": 1.18, "500 K": 1.25, "600 K": 1.29}}, "dielectric_response": {"method": "Perturbation theory in r²SCAN+rVV10 by our DFT code, on a shifted 2×2×2 mesh, with the ions' part from the harmonic modes at Γ. One soft mode can dominate that part in a cell.", "known_error": "These weren't themselves checked against measurements. In 356 oxide cells both constants were a median 2% above those of a method in VASP, whose static constant erred by about 25% against measured oxides. That one was 1.6 to 1.8 times too high for five of nine films with much La or Zr, and only 0.4 to 0.6 of the four highest measured constants, those of Nb₂O₅, SrTa₂O₆, LaLuO₃ and a bismuth borate.", "electronic_dielectric_constant": 2.34, "static_dielectric_constant": 5.9, "mean_born_charges_e": {"Li": 1.03, "O": -1.64, "Si": 3.07}}, "run_times": ["r²SCAN+rVV10 relaxation, perturbation theory with a field and Allen–Feldman sums in our DFT code (99 atoms): 365 s on 16 vCPUs (AMD EPYC)."]}